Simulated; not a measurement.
{"material": "amorphous Al₇₄Si₁₈B₈ oxynitride with 34% N", "nominal_atomic_percent": {"Al": 31.37, "B": 3.39, "N": 19.59, "O": 38.02, "Si": 7.63}, "how_its_cells_were_made": "The learned potential PET-MAD-S 1.6 cooled 6 melts of about 100 atoms (starting temperature 3800 to 4300 K) at 100 to 120 K/ps, with its pressure corrected to DFT's, to 45% of their starting temperature, and then to 300 K in a few ps. VASP, in r²SCAN+rVV10 without spin, then relaxed each glass's atoms and volume at 0 K. Springs kept the hot anions from pairing. So fast a quench leaves more disorder than a real glass has, and the composition may really crystallise or unmix.", "caution": "Some of these results are doubtful; see the notes after them.", "cell": "Number 3 of 6. One cell's values scatter about the glass's.", "atoms_in_the_cell": {"Al": 33, "B": 3, "N": 20, "O": 40, "Si": 8}, "structure": {"method": "A learned potential's quench, last relaxed in r²SCAN+rVV10 by our DFT code.", "cubic_cell_side_angstrom": 10.316, "positions_angstrom": {"Al": [[8.24, 4.43, 8.23], [2.63, 5.28, 0.27], [1.0, 7.51, 5.46], [6.11, 8.49, 5.07], [3.43, 9.36, 5.81], [10.3, 6.42, 7.76], [7.53, 7.69, 8.52], [5.23, 2.13, 7.52], [5.56, 3.8, 0.06], [8.24, 2.48, 0.29], [2.14, 0.76, 7.82], [9.69, 2.44, 6.5], [6.99, 3.65, 5.45], [1.73, 5.3, 2.84], [1.65, 8.3, 10.12], [9.57, 5.82, 4.28], [8.73, 9.37, 6.02], [0.57, 0.28, 4.82], [5.65, 5.42, 7.98], [9.46, 7.49, 0.36], [7.51, 10.06, 0.32], [6.2, 5.75, 3.57], [5.29, 1.26, 4.46], [3.15, 7.24, 7.92], [9.45, 2.85, 3.53], [5.38, 6.66, 0.52], [8.01, 0.84, 7.91], [3.53, 2.64, 2.07], [4.88, 9.99, 8.4], [9.97, 4.52, 1.41], [0.09, 0.88, 9.46], [1.68, 8.27, 2.78], [10.11, 10.19, 2.2]], "B": [[5.98, 1.55, 1.93], [7.25, 6.08, 5.92], [7.62, 5.79, 1.47]], "N": [[2.22, 4.29, 9.02], [2.83, 9.3, 1.14], [2.26, 0.5, 5.95], [3.0, 5.3, 4.37], [7.7, 5.78, 4.56], [3.27, 3.33, 6.35], [3.57, 2.37, 4.04], [4.06, 8.73, 7.42], [8.87, 5.99, 1.17], [5.0, 3.66, 8.51], [2.66, 8.12, 4.74], [9.49, 0.96, 3.66], [6.34, 5.62, 1.78], [0.1, 4.44, 3.29], [1.6, 10.07, 9.28], [6.66, 1.49, 3.29], [0.74, 2.03, 8.07], [8.65, 0.84, 9.63], [7.0, 4.94, 6.83], [7.6, 9.37, 4.6]], "O": [[9.91, 6.43, 5.95], [5.42, 9.72, 10.05], [0.8, 2.35, 5.22], [8.65, 3.16, 5.13], [7.97, 8.37, 10.15], [8.03, 9.13, 7.62], [2.97, 1.74, 0.68], [5.24, 2.85, 1.58], [5.49, 4.33, 4.48], [4.44, 5.22, 0.17], [8.31, 2.71, 7.67], [2.86, 6.9, 2.48], [7.31, 3.86, 9.83], [0.09, 9.05, 5.62], [0.55, 7.03, 3.68], [6.04, 6.76, 9.12], [9.14, 0.74, 6.48], [5.16, 7.13, 4.15], [0.35, 8.51, 1.3], [8.57, 6.27, 8.42], [8.29, 9.88, 1.97], [6.83, 1.38, 0.79], [6.73, 7.3, 6.34], [1.6, 7.04, 7.14], [3.98, 5.71, 7.42], [10.07, 3.48, 10.14], [8.77, 3.11, 1.86], [0.25, 7.45, 9.3], [6.26, 0.75, 7.95], [10.13, 4.53, 7.79], [5.87, 2.25, 5.87], [5.21, 8.05, 1.54], [2.77, 4.17, 1.85], [3.85, 1.14, 8.11], [1.08, 5.65, 1.07], [0.58, 0.89, 0.95], [2.87, 7.06, 9.69], [4.93, 9.91, 5.02], [1.21, 9.9, 3.28], [4.91, 0.45, 2.05]], "Si": [[3.44, 4.16, 7.88], [4.54, 9.46, 1.15], [3.51, 6.87, 4.02], [7.89, 0.3, 3.48], [3.89, 3.99, 4.8], [0.72, 3.57, 8.81], [2.42, 2.11, 5.41], [2.14, 0.41, 0.52]]}}, "density": {"method": "The volume that VASP's r²SCAN+rVV10 gave after the learned potential's quench.", "known_error": "It was 4% from the measured density (root mean square) in 45 oxide glasses and dense films.", "g_per_cm3": 3.13}, "thermal_conductivity": {"method": "Calculated by the harmonic theory of Allen and Feldman, in r²SCAN+rVV10 without spin, by our plane-wave PAW DFT code. That relaxed the cell's atoms again at its volume, to 0.003 eV/Å, and found its force constants by perturbation theory, at 500 eV and Γ. They were interpolated to 4×4×4 wavevectors, with the long-ranged forces of the Born charges. A mode's diffusivity sums its couplings to the others by the heat flux, and we gave that sum's delta function a Gaussian's standard deviation of 1.6 meV, which is four spacings of the lower half of the modes. The modes have Bose–Einstein statistics, and the structure is frozen at every temperature. Anharmonicity, the long free paths of sound waves, any electrons' heat and a film's interfaces are left out.", "known_error": "It usually reads low, and it failed its check on films. For about 55 bulk oxide glasses at room temperature, it gave a median 0.8 of the measured value, and 0.65 to 1.1 for eight in ten. About a quarter of those were measured as diffusivities, which we multiplied by our own heat capacities. For 19 oxide and nitride films the median was 0.8 too, but that range was 0.5 to 1.6, and it predicted the changes between one laboratory's films no better than assuming none. In–Zn and In–Ga–Zn oxides read 0.45 to 0.75, and no oxide of Hf or Zr could be checked. Other temperatures are nearly unchecked, and the cold values can be much lower still, as Si₃N₄'s was at 100 K.", "cautions": ["Some of these results are doubtful; see the notes after them."], "at_300_k_w_per_m_k": 1.5, "along_x_y_and_z_at_300_k_w_per_m_k": [1.65, 1.5, 1.35], "by_temperature_w_per_m_k": {"100 K": 0.563, "150 K": 0.9, "200 K": 1.16, "250 K": 1.36, "300 K": 1.5, "400 K": 1.69, "500 K": 1.8, "600 K": 1.86}, "notes_on_the_results": {"cautions": ["In this cell, halving or doubling the Gaussian changes the value at 100 K by 12%."]}}, "dielectric_response": {"method": "Perturbation theory in r²SCAN+rVV10 by our DFT code, on a shifted 2×2×2 mesh, with the ions' part from the harmonic modes at Γ. One soft mode can dominate that part in a cell.", "known_error": "These weren't themselves checked against measurements. In 356 oxide cells both constants were a median 2% above those of a method in VASP, whose static constant erred by about 25% against measured oxides. That one was 1.6 to 1.8 times too high for five of nine films with much La or Zr, and only 0.4 to 0.6 of the four highest measured constants, those of Nb₂O₅, SrTa₂O₆, LaLuO₃ and a bismuth borate.", "electronic_dielectric_constant": 3.26, "static_dielectric_constant": 9.05, "mean_born_charges_e": {"Al": 2.81, "B": 1.98, "N": -2.22, "O": -1.96, "Si": 3.02}}, "notes_on_the_results": {"caution": ["In this cell, as last relaxed in r²SCAN+rVV10 by our DFT code, boron has only two neighbours within 2 Å at 1 of 3 sites. The learned potential's fast quench often leaves such atoms, which a real glass needn't have. In r²SCAN+rVV10, cells with them typically have a harmonic mode at 1,800 to 2,100 cm⁻¹, which cells without them lack."]}, "run_times": ["r²SCAN+rVV10 relaxation, perturbation theory with a field and Allen–Feldman sums in our DFT code (104 atoms): 380 s on 16 vCPUs (AMD EPYC)."]}